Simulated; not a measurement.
{"formula": "CaPtSn", "space_group": "P-62m", "property": "plasma frequency and Fermi velocity", "method": {"name": "r²SCAN", "program": "The DFT code and BoltzTraP2 26.3.1", "known_error": "In our tests on 28 metals, its plasma frequencies missed the measured ones by 13% in the median and were mostly too high, most of all in the magnets Fe and FeSn, at 1.7 and 2.6 times the measured."}, "notes": ["BoltzTraP2 interpolated the bands from 576 irreducible k-points. The sums over the Fermi surface are at 300 K, without spin–orbit coupling. The plasma frequency is Drude's, unscreened. All electrons are taken to have one mean free path λ, which isn't calculated. Correlations that make electrons heavier are left out."], "caution": "The crystal's structure or ground state is in some doubt; see the notes after the results.", "values": {"plasma_frequency_eV": 3.82, "rms_fermi_velocity_1e5_m_per_s": 5.51, "resistivity_times_mean_free_path_1e-16_ohm_m2": 20.5, "lowest_plasma_frequency_eV": 3.35, "highest_plasma_frequency_eV": 4.04, "resistivity_times_mean_free_path_along_best_axis_1e-16_ohm_m2": 19.3, "resistivity_times_mean_free_path_along_worst_axis_1e-16_ohm_m2": 23.3}, "structure": {"cell": {"a": 7.395, "c": 4.193}, "sites": [["Ca", "3f", 0.4088, 0, 0], ["Pt", "1a", 0, 0, 0], ["Pt", "2d", "1/3", "2/3", 0.5], ["Sn", "3g", 0.7448, 0, 0.5]], "relaxed_in": "r²SCAN", "starting_structure": "a calculated one from the Open Quantum Materials Database"}, "ground_state": {"method": "r²SCAN", "program": "dft", "energy_above_hull_meV_per_atom": 42, "magnetic_order": "none"}, "notes_on_the_results": {"notes": ["The plasma frequency is 4.04 eV in the ab plane and 3.35 along c, with a root mean square of 3.82. On their own k-mesh, these sums have 0.41 states per eV and atom at the Fermi level.", "The resistivity times λ is 19.3 × 10⁻¹⁶ Ω m² in the ab plane and 23.3 along c, with a harmonic mean of 20.5.", "The remaining notes are on the crystal's structure and ground state.", "The crystal lies 42 meV per atom above another structure of this formula, one from the Materials Project in space group Pnma."]}, "run_times": {"this_property": ["r²SCAN single point with band energies (9 atoms, 270 k-points, bands at 48 k-points): 43 s on 4 vCPUs (Intel Xeon).", "r²SCAN single point with band energies, 6 runs (9 atoms, 270 k-points): from 15 s (bands at 108 k-points) to 68 s (bands at 320 k-points) on 16 vCPUs, summing to 3.0 min.", "BoltzTraP2, band interpolation and Boltzmann transport, 4 runs (9 atoms, 6 bands): from 8 s (48 irreducible k-points) to 10 s (576 irreducible k-points) on 4 vCPUs (AMD EPYC), summing to 35 s.", "Together these used 54 vCPU-minutes."]}}